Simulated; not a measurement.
{"formula": "Pb2ZrTiO6", "space_group": "R3m", "property": "a dopant's or impurity's charge states, levels and formation energy", "of": {"defect": "Li on Ti's site"}, "series": ["Guests on Ti's site in Pb2ZrTiO6 (R3m)", "Li on Ti's site in different crystals"], "results": {"r²SCAN": {"method": {"name": "r²SCAN supercell at one k-point, searched from several starting structures in PBEsol, corrected for its size, and set against HSE06's band edges", "program": "VASP 6.6.1 for the supercells and the alignment of the band edges, and our DFT code for the host's permittivities, gap in HSE06 and competing phases, with our own scripts for the search, the relaxations and the size correction", "known_error": "As it's run here, against 16 measured levels of s and p elements on a site (12 in Si or Ge), this method was 0.09 eV off on average, or 7% of the gap (34% at worst), where guessing mid-gap is 31% off. That passed our mark. It gave no value for 2 more. The tests of the method as it's run here weren't blind: the calculation, and our rules for which values count, were refined after results on those cases had been seen, though nothing was fitted to them. Formation energies were checked only for 8 interstitial 3d metals in Si, and were 0.43 eV (16%) from measured ones on average, and mostly too low.", "formation_energies": "They are VASP's, and aren't shifted to our DFT code's, since no repeat in that code gave one. Only one of the host's elements is set by our DFT code's formation energy of the host. VASP's PAW files here are lighter, and on 247 binary compounds such files' formation energies differed from our DFT code's by 2% on average, but by up to 0.6 eV an ion in oxides."}, "values": {"stable_charges": null, "transition_levels": null, "formation_energy_with_fermi_level_at_valence_band_top_eV": null, "formation_energy_with_fermi_level_in_mid_gap_eV": null}}, "HSE06": {"method": {"name": "HSE06 supercell at one k-point, with the atoms relaxed from where r²SCAN left them after a search in PBEsol, and corrected for its size", "program": "Our DFT code, after the semilocal runs in VASP 6.6.1, with our own scripts for the search, the relaxations and the size correction", "known_error": "As it's run here, against 18 measured levels of s and p elements on a site (13 in Si or Ge), this method was 0.08 eV off on average, or 9% of the gap (36% at worst), and mostly too high, where guessing mid-gap is 32% off. That passed our mark. The tests of the method as it's run here weren't blind: the calculation, and our rules for which values count, were refined after results on those cases had been seen, though nothing was fitted to them."}, "values": {"stable_charges": null, "transition_levels": null}}, "DD-RSH-CAM": {"method": {"name": "DD-RSH-CAM supercell at one k-point, with the atoms relaxed from where r²SCAN left them after a search in PBEsol, and corrected for its size", "program": "Our DFT code, after the semilocal runs in VASP 6.6.1, with our own scripts for the search, the relaxations and the size correction", "known_error": "As it's run here, against 16 measured levels of s and p elements on a site (13 in Si or Ge), this method was 0.10 eV off on average, or 10% of the gap (42% at worst), and mostly too high, where guessing mid-gap is 31% off. That passed our mark. It gave no value for 2 more. The tests of the method as it's run here weren't blind: the calculation, and our rules for which values count, were refined after results on those cases had been seen, though nothing was fitted to them."}, "values": {"stable_charges": null, "transition_levels": null}}}, "explaining_quantities": {"about": "These are for the first supercell, and the charges that came out stable, except those whose energy is only an estimate. Each functional relaxes from the last one's structure, and stops once it's predicted to gain under 8 meV more (16 in r²SCAN, after its first step), so distances may be a few hundredths of an Å off its own minimum, or still the last one's. One k-point can split bonds that should be equal, by as much as 6% for a soft centre in a narrow gap, and so a splitting of that size doesn't show a real distortion. A guest's move off its site may be false too. Orbitals are Kohn–Sham ones at the supercell's one k-point, which misses the band edges, and count from that functional's own valence-band top with no correction for the cell's charge, so they aren't transition levels. The nearest atoms needn't all be bonded.", "host_band_edges_on_r²SCAN's_structure_with_the_mean_potentials_aligned": {"r²SCAN": {"valence_band_top_eV": 0.0, "conduction_band_bottom_eV": 2.99}, "HSE06": {"valence_band_top_eV": -0.43, "conduction_band_bottom_eV": 3.45}}, "r²SCAN": {"moments_and_shares": "within VASP's atomic spheres", "nearest_atoms_of_the_replaced_atom_Å": {"O": [2.07, 2.07, 2.07]}, "by_charge": {"+1": {"is_settled": false, "nearest_atoms_Å": {"O": [2.01, 2.03, 2.05, 2.13, 2.16, 2.23]}, "guest_off_its_site_Å": 0.22, "largest_move_of_a_host_atom_Å": 1.65, "the_cell's_moment_μB": 0, "highest_filled_orbital": {"eV": 0.02, "percent_on_the_guest": 0}, "lowest_empty_orbital": {"eV": 1.44, "percent_on_the_guest": 0}}, "-3": {"is_settled": false, "nearest_atoms_Å": {"O": [2.01, 2.03, 2.04, 2.16, 2.19, 2.21]}, "guest_off_its_site_Å": 0.03, "largest_move_of_a_host_atom_Å": 0.47, "the_cell's_moment_μB": 0, "highest_filled_orbital": {"eV": -0.18, "percent_on_the_guest": 0}, "lowest_empty_orbital": {"eV": 3.16, "percent_on_the_guest": 0}}}}, "HSE06": {"moments_and_shares": "Hirshfeld's and Voronoi's, in our DFT code", "nearest_atoms_of_the_replaced_atom_Å": {"O": [1.88, 1.88, 1.89, 2.09, 2.09, 2.09]}, "by_charge": {"+2": {"is_settled": false, "nearest_atoms_Å": {"O": [1.93, 1.95, 2.1, 2.12, 2.19, 2.2]}, "guest_off_its_site_Å": 0.37, "largest_move_of_a_host_atom_Å": 1.72, "the_cell's_moment_μB": 1, "moment_on_the_guest_μB": 0.01, "highest_filled_orbital": {"eV": -0.07, "percent_on_the_guest": 0}, "lowest_empty_orbital": {"eV": 1.92, "percent_on_the_guest": 1}}, "-3": {"is_settled": false, "nearest_atoms_Å": {"O": [2.01, 2.03, 2.05, 2.19, 2.23, 2.26]}, "guest_off_its_site_Å": 0.05, "largest_move_of_a_host_atom_Å": 0.47, "the_cell's_moment_μB": 0, "highest_filled_orbital": {"eV": -0.22, "percent_on_the_guest": 0}, "lowest_empty_orbital": {"eV": 4.13, "percent_on_the_guest": 0}}}}, "DD-RSH-CAM": {"moments_and_shares": "Hirshfeld's and Voronoi's, in our DFT code", "nearest_atoms_of_the_replaced_atom_Å": {"O": [1.88, 1.88, 1.88, 2.09, 2.09, 2.09]}, "by_charge": {"+2": {"is_settled": false, "nearest_atoms_Å": {"O": [1.93, 1.94, 2.13, 2.13, 2.22, 2.22]}, "guest_off_its_site_Å": 0.38, "largest_move_of_a_host_atom_Å": 1.78, "the_cell's_moment_μB": 1, "moment_on_the_guest_μB": 0.0, "highest_filled_orbital": {"eV": -0.07, "percent_on_the_guest": 0}, "lowest_empty_orbital": {"eV": 2.75, "percent_on_the_guest": 1}}, "0": {"is_settled": false, "nearest_atoms_Å": {"O": [1.88, 1.91, 2.14, 2.15, 2.16]}, "guest_off_its_site_Å": 0.4, "largest_move_of_a_host_atom_Å": 1.66, "the_cell's_moment_μB": 1, "moment_on_the_guest_μB": 0.0, "highest_filled_orbital": {"eV": -0.13, "percent_on_the_guest": 0}, "lowest_empty_orbital": {"eV": 2.78, "percent_on_the_guest": 0}}, "-3": {"is_settled": false, "nearest_atoms_Å": {"O": [2.01, 2.02, 2.05, 2.22, 2.28, 2.31]}, "guest_off_its_site_Å": 0.1, "largest_move_of_a_host_atom_Å": 0.47, "the_cell's_moment_μB": 0, "highest_filled_orbital": {"eV": -0.22, "percent_on_the_guest": 0}, "lowest_empty_orbital": {"eV": 4.79, "percent_on_the_guest": 0}}}}}, "structure": {"host": {"relaxed_in": "r²SCAN", "relaxed_by": "our DFT code", "cell": {"a": 5.734, "c": 14.243}, "sites": [["Pb", "3a", 0, 0, 0], ["Pb", "3a", 0, 0, 0.4975], ["Zr", "3a", 0, 0, 0.7297], ["Ti", "3a", 0, 0, 0.2297], ["O", "9b", 0.1667, 0.8333, 0.2936], ["O", "9b", 0.1768, 0.8232, 0.7988]], "starting_structure": "a calculated one from the Materials Project"}, "defect_in_r²SCAN": {"supercell_vectors_Å": [[5.734, -6.621, -4.748], [-2.867, 8.276, -4.748], [5.734, 6.621, 4.748]], "the_16_nearest_atoms_from_the_guest_by_charge_Å": {"+1, not settled": [["O", 1.17, 0.84, -1.39], ["O", 1.24, -0.92, 1.31], ["O", -1.65, 0.45, -1.12], ["O", -0.06, -0.87, 1.94], ["O", -0.37, 1.81, 1.11], ["O", -0.32, -1.91, -1.1], ["Pb", -0.14, -0.2, -3.01], ["Pb", -0.02, 2.94, -0.85], ["Pb", -2.66, -1.8, -1.1], ["Pb", -2.7, 1.56, 1.46], ["Pb", 3.02, 1.41, 1.39], ["Pb", 3.05, -1.74, -0.92], ["Pb", -0.03, -3.45, 1.62], ["Zr", 2.83, 1.59, -2.23], ["Zr", -2.95, 1.5, -2.18], ["Pb", 0.0, 0.06, 3.97]], "-3, not settled": [["O", 0.18, 1.74, 0.99], ["O", -1.47, -0.97, 1.0], ["O", 1.55, -0.9, 0.98], ["O", -1.4, 0.76, -1.45], ["O", 1.44, 0.81, -1.43], ["O", 0.12, -1.68, -1.44], ["Pb", 0.19, 2.96, -0.94], ["Pb", -2.67, -1.3, -0.97], ["Pb", 2.55, 1.36, 1.28], ["Pb", 0.08, -0.04, -3.17], ["Pb", 2.53, -1.64, -1.02], ["Pb", -0.18, -2.94, 1.28], ["Pb", -2.77, 1.72, 1.42], ["Pb", -0.15, 0.07, 3.75], ["Zr", 2.81, -1.77, 2.37], ["Zr", 0.06, 3.34, 2.37]]}}}, "notes": {"on all the methods": ["Charges from +3 to −3 were calculated, in a supercell of 60 atoms whose images lie 10.0 Å apart. There, at one mean-value k-point, away from Γ, VASP relaxed 37 defect structures with PBEsol, and then, with r²SCAN, the best at each charge that the defect held. A relaxation stops, often at its first step in the second functional, once it is predicted to gain under 4 meV more in the first or 8 meV in the second (16 after its first step), and that gain is counted. One that runs out of steps may have up to 50 meV left. The size correction (after Kumagai and Oba) uses a static permittivity of 30 to 177 by axis.", "At a charge of +3 and +1 at least one starting structure didn't settle, or moved atoms too far out for this cell, and is left out.", "Only the nearest neighbours are listed, so longer bonds may be left out.", "Every value leaves out spin–orbit coupling, which in r²SCAN narrows the host's gap by 0.03 eV (1%).", "The host was relaxed with its symmetry kept. On a coarser k-mesh that both codes took, VASP's gap with the supercell's PAW files differs from our DFT code's in HSE06 by −0.056 eV (−1.4%), and in DD-RSH-CAM by +0.013 eV (+0.3%). The conduction-band bottom is set by our DFT code's gap, so depths below it from VASP's cells would change by as much against VASP's own.", "DD-RSH-CAM's share of exact exchange comes from the electronic permittivity in r²SCAN, and wasn't made self-consistent. Fitted to the screening in the random-phase approximation on r²SCAN's bands, its inverse range is 1.40 Å⁻¹.", "The search can miss a lower structure. In the quickest 59 settled defects of a random sample, twelve further random starting structures at each charge that they held lowered the least energy at some Fermi level by over 0.1 eV in 8, in r²SCAN's first supercell, and by up to 1.3 eV (26% of that gap). This record's search had no such random structures.", "To scale any error here, 0.1 eV is 2.6% of this crystal's gap in HSE06. The tests and other runs of ours that the methods' notes cite mostly used earlier builds of the programs."], "on r²SCAN": ["The band edges are HSE06's, by our DFT code, 3.9 eV apart, with the top placed by VASP. Aligned by the mean electrostatic potential, HSE06's valence-band top lies 0.43 eV below r²SCAN's, and its conduction-band bottom 0.46 eV above r²SCAN's, whose gap is 2.99 eV with the supercell's settings. Unless it is said below, a deep level stays put while those edges move, so its depth changes by that edge's shift.", "The defect's levels aren't settled, since at a charge of +3 and +1 a rearrangement reached the far half of the cell. Started from the same rearrangement, the perfect supercell gains nothing that matters in PBEsol, so the rearrangement is the defect's own, and reaches too far for this cell.", "The study goes on without counting those runs of the defect, so none of the numbers below is settled. That leaves no calculated state at a charge of +3, though one there may be stable. It may lie far lower, so any formation energy below may be far too high, and any charge beyond those that were calculated is a guess. As the Fermi level rises through the gap, the defect's charge goes from +1 to −3. (+1/−3) isn't settled: at a charge of 0, its hole might trap itself in so polar a crystal, and no distortion that would trap it was calculated. The charge of +1 may not be stable at all, since the state at a charge of 0 may lie lower.", "At a charge of −3, it has 6 O at 2.01 to 2.21 Å, where Ti had 6 O at 1.89 to 2.09 Å. At a charge of +1, it has 6 O at 2.01 to 2.23 Å, where Ti had 6 O at 1.89 to 2.09 Å, and one O atom has moved 1.6 Å off its site, and two O have formed a bond of 1.45 Å.", "Formation energy, not settled: −0.03 eV with the Fermi level in mid-gap (3.63 eV at the valence-band top and −5.85 eV at the conduction-band bottom), under the conditions of growth that favour the defect most, with chemical potentials, counted from the elements at 0 K, of −2.95 eV for Li and −8.05 eV for Ti, in equilibrium with O₂ gas at 1000 K and 1 bar, solid PbO from the Materials Project, solid PbTiO₃ from the Materials Project and solid Li₂TiO₃ from the Materials Project. Where the energy is below zero, the defect would form until it had moved the Fermi level. These energies put the crystal 31 meV per atom above its competing phases of other formulas, so it is taken as level with them, which narrows the chemical potentials' range or fixes them.", "At a charge of −2 the defect can capture an electron from the conduction-band bottom, which frees 3.51 eV. Its luminescence isn't settled, since its levels aren't, so these numbers are only for information. The atoms then move, by 5.7 amu^½ Å in mass-weighted distance, and give 0.90 eV to phonons, so the emission peaks at 2.60 eV. Of that relaxation, 0.31 eV is the correction for the cell's size, mostly for the ions' polarisation beyond it. The motion and its forces are only those within the cell. By the forces that set off that motion, the phonons' mean energy is 48 meV, and so the Huang–Rhys factor is 19. That makes the band 0.49 eV wide at half its height in the cold, and 0.57 eV at 300 K. The two states' parabolas cross 1.9 eV up, which is the classical barrier to capture without light. Any error in HSE06's gap passes into these energies. This capture is at the level (−2/−3), 0.37 eV above the valence-band top and 3.51 eV below the conduction-band bottom. That isn't among the levels above, since the state at a charge of −2 misses being stable by 0.16 eV where it comes nearest. In that state the hole traps itself. 29% of its orbital is on one Pb, with 42% in all on three O nearby. The Pb's 3 bonds to O, of 2.37 to 2.40 Å, shorten by between 0.10 and 0.13 Å. The Pb moves 0.21 Å relative to those neighbours.", "These further numbers aren't settled. States at a charge of +3 and +1 aren't counted, since a rearrangement reached the far half of the cell. A state at a charge of 0 isn't counted, since this method can't put a further, loosely held hole on the same footing as the trapped first one. If they are counted, then by r²SCAN's own states, at +3, +2, +1, 0, −1, −2 and −3, without the trapped one, (+3/−3) lies 0.73 eV above the valence-band top, the metastable (0/−1) lies 0.80 eV above the valence-band top and the uncounted state at a charge of +1 misses being stable by 0.14 eV.", "The chemical potentials rest on energies at 0 K in r²SCAN, by our DFT code, of the elements, the host and any competing phases, each relaxed within its symmetry and searched for lower magnetic states in small cells. Those phases were picked from lists of known and predicted crystals by earlier calculations and learned potentials' estimates, so one may have been missed. Unmeasured cells that seem to be only the host with a little of the guest weren't counted.", "This Li has no valence electron left to give once the defect's charge is −3, so at +1 the further holes are on the host's atoms."], "on HSE06": ["The defect's levels aren't settled, since at a charge of +3 and +1 a rearrangement reached the far half of the cell. Started from the same rearrangement, the perfect supercell gains nothing that matters in PBEsol, so the rearrangement is the defect's own, and reaches too far for this cell. The study goes on without counting those runs of the defect, so none of the numbers below is settled. That leaves no calculated state at a charge of +3, though one there may be stable. It may lie far lower, so any formation energy below may be far too high, and any charge beyond those that were calculated is a guess.", "Our DFT code then relaxed the perfect cell and nine of the defect's structures in HSE06, on the same lattice. The perfect cell's atoms moved by up to 0.04 Å, which gained 0.07 eV, and the defect's structures were given the same moves beforehand. The valence-band top and the gap of 3.92 eV are HSE06's by our DFT code for the crystal's own cell, whose atoms were relaxed likewise, but on a k-mesh and with its symmetry kept. That widened the gap by 0.04 eV.", "At each structure's end our DFT code searched for a lower electronic state, with the net spin free. The atoms were held in that search, so it can miss a state that is lower only once they have moved. For the states that count it found none more than 0.03 eV lower.", "As the Fermi level rises through the gap, the defect's charge goes from +2 to −3. (+2/−3) lies 0.55 eV above the valence-band top and 3.37 eV below the conduction-band bottom. It takes more than one electron at once (negative U), and there the charge +1 lies 0.17 eV higher, 0 lies 0.08 eV higher, −1 lies 0.40 eV higher and −2 lies 0.37 eV higher.", "Counting from the valence-band top, the study from r²SCAN's energies, in HSE06's gap of 3.88 eV on r²SCAN's structure, has (+1/−3) unsettled at 0.54 eV.", "At a charge of −3, it has 6 O at 2.01 to 2.26 Å, where Ti had 6 O at 1.87 to 2.11 Å. At a charge of +2, with one unpaired electron and 89% of the atoms' spin on two O, it has 6 O at 1.93 to 2.20 Å, where Ti had 6 O at 1.87 to 2.11 Å, and lies 0.4 Å off the site, and one O atom has moved 1.7 Å off its site, and two O have formed a bond of 1.29 Å.", "The defect's own relaxation in HSE06 gained 0.19 eV at +2, 0.11 eV at +1, 0.19 eV at 0, 0.07 eV at −1, 0.07 eV at −2 and 0.06 eV at −3.", "At a charge of +2 the defect can capture an electron from the conduction-band bottom, which frees 3.20 eV. Its luminescence isn't settled, since its levels aren't, so these numbers are only for information. The atoms then move, by 4.3 amu^½ Å in mass-weighted distance, and give 1.12 eV to phonons, so the emission peaks at 2.08 eV. Of that relaxation, 0.29 eV is the correction for the cell's size, mostly for the ions' polarisation beyond it. The motion and its forces are only those within the cell. By the forces that set off that motion, the phonons' mean energy is 84 meV, and so the Huang–Rhys factor is 13. That makes the band 0.72 eV wide at half its height in the cold, and 0.75 eV at 300 K. The two states' parabolas cross 0.97 eV up, which is the classical barrier to capture without light. Any error in HSE06's gap passes into these energies. This capture is at the level (+2/+1), 0.72 eV above the valence-band top and 3.20 eV below the conduction-band bottom. That isn't among the levels above, since the state at a charge of +1 misses being stable by 0.17 eV where it comes nearest. In that state, it has 6 O at 2.02 to 2.29 Å, where Ti had 6 O at 1.87 to 2.11 Å, and one O atom has moved 1.7 Å off its site, and two O have formed a bond of 1.42 Å.", "These further numbers aren't settled. States at a charge of +3 and +1 aren't counted, since a rearrangement reached the far half of the cell before the hybrid's own relaxation. If they are counted, then by HSE06's own states, at +3, +2, +1, 0, −1, −2 and −3, (+3/−3) lies 0.65 eV above the valence-band top, and the uncounted state at a charge of +1 misses being stable by 0.22 eV."], "on DD-RSH-CAM": ["The defect's levels aren't settled, since at a charge of +3 and +1 a rearrangement reached the far half of the cell. Started from the same rearrangement, the perfect supercell gains nothing that matters in PBEsol, so the rearrangement is the defect's own, and reaches too far for this cell. The study goes on without counting those runs of the defect, so none of the numbers below is settled. That leaves no calculated state at a charge of +3, though one there may be stable. It may lie far lower, so any formation energy below may be far too high, and any charge beyond those that were calculated is a guess.", "Our DFT code then relaxed the perfect cell and nine of the defect's structures in DD-RSH-CAM, on the same lattice. The perfect cell's atoms moved by up to 0.06 Å, which gained 0.17 eV, and the defect's structures were given the same moves beforehand. The valence-band top and the gap of 4.42 eV are DD-RSH-CAM's by our DFT code for the crystal's own cell, whose atoms were relaxed likewise, but on a k-mesh and with its symmetry kept. That widened the gap by 0.05 eV. DD-RSH-CAM's share of exact exchange falls from 100% at short range to 16% at long range, which is the inverse of the crystal's electronic permittivity, and is half way between at 0.3 Å. Where a band edge is made of d levels whose shell isn't full, DD-RSH-CAM's gap can be far too wide: by 1 to 3 eV in the monoxides from MnO to NiO (Liu et al., 2020, J. Phys.: Condens. Matter 32, 015502). In our tests it is 0.7 eV too wide in TiO₂, whose shell is empty, and in LiCoO₂, whose cobalt has no moment, it is 6.5 eV where HSE06 gives 4.2.", "At each structure's end our DFT code searched for a lower electronic state, with the net spin free. The atoms were held in that search, so it can miss a state that is lower only once they have moved. For the states that count it found none more than 0.03 eV lower.", "As the Fermi level rises through the gap, the defect's charge goes from +2 to 0, then −3. (+2/0) lies 0.77 eV above the valence-band top and 3.65 eV below the conduction-band bottom. It takes more than one electron at once (negative U), and there the charge +1 lies 0.40 eV higher. (0/−3) lies 0.85 eV above the valence-band top and 3.56 eV below the conduction-band bottom. It takes more than one electron at once (negative U), and there the charge −1 lies 0.46 eV higher and −2 lies 0.43 eV higher.", "Counting from the valence-band top, the study from r²SCAN's energies, in HSE06's gap of 3.9 eV, has (+1/−3) unsettled at 0.54 eV.", "At a charge of −3, it has 6 O at 2.01 to 2.31 Å, where Ti had 6 O at 1.86 to 2.11 Å. At a charge of 0, with one unpaired electron and 87% of the atoms' spin on two O, it has 6 O at 1.88 to 2.16 Å, where Ti had 6 O at 1.86 to 2.11 Å, and lies 0.4 Å off the site, and one O atom has moved 1.7 Å off its site, and two O have formed a bond of 1.30 Å. At a charge of +2, with one unpaired electron and 90% of the atoms' spin on two O, it has 6 O at 1.93 to 2.22 Å, where Ti had 6 O at 1.86 to 2.11 Å, and lies 0.4 Å off the site, and one O atom has moved 1.8 Å off its site, and two O have formed a bond of 1.27 Å.", "The defect's own relaxation in DD-RSH-CAM gained 0.44 eV at +2, 0.32 eV at +1, 0.35 eV at 0, 0.17 eV at −1, 0.19 eV at −2 and 0.17 eV at −3.", "At a charge of 0 the defect can capture an electron from the conduction-band bottom, which frees 3.10 eV. Its luminescence isn't settled, since its levels aren't, so these numbers are only for information. The atoms then move, by 5.7 amu^½ Å in mass-weighted distance, and give 1.31 eV to phonons, so the emission peaks at 1.79 eV. Of that relaxation, 0.31 eV is the correction for the cell's size, mostly for the ions' polarisation beyond it. The motion and its forces are only those within the cell. By the forces that set off that motion, the phonons' mean energy is 100 meV, and so the Huang–Rhys factor is 13. That makes the band 0.86 eV wide at half its height in the cold, and 0.87 eV at 300 K. The two states' parabolas cross 0.61 eV up, which is the classical barrier to capture without light. Any error in DD-RSH-CAM's gap passes into these energies. This capture is at the level (0/−1), 1.31 eV above the valence-band top and 3.10 eV below the conduction-band bottom. That isn't among the levels above, since the state at a charge of −1 misses being stable by 0.46 eV where it comes nearest. In that state, it has 6 O at 1.86 to 2.21 Å, where Ti had 6 O at 1.86 to 2.11 Å, and lies 0.3 Å off the site, and one O atom has moved 1.6 Å off its site, and two O have formed a bond of 1.43 Å.", "These further numbers aren't settled. States at a charge of +3 and +1 aren't counted, since a rearrangement reached the far half of the cell before the hybrid's own relaxation. If they are counted, then by DD-RSH-CAM's own states, at +3, +2, +1, 0, −1, −2 and −3, (+3/0) lies 0.84 eV above the valence-band top, and the uncounted state at a charge of +1 misses being stable by 0.32 eV."]}, "run_times": ["HSE06 single point, with a search for lower states, in our DFT code, 2 runs (60 atoms): 465 to 533 s each on 8 vCPUs (Intel Xeon).", "HSE06 relaxation, with a search for lower states, in our DFT code, 10 runs (60 atoms): 265 to 1,733 s each on 8 vCPUs (AMD EPYC, Intel Xeon).", "HSE06 band edges of the host in our DFT code (10 atoms): 26 s on 16 vCPUs (AMD EPYC).", "HSE06 relaxation of the host's own cell in our DFT code (10 atoms): 149 s on 8 vCPUs (Intel Xeon).", "HSE06 band edges of the host in our DFT code (10 atoms): 80 s on 8 vCPUs (Intel Xeon).", "DD-RSH-CAM single point, with a search for lower states, in our DFT code, 2 runs (60 atoms): 486 to 612 s each on 8 vCPUs (AMD EPYC, Intel Xeon).", "DD-RSH-CAM relaxation, with a search for lower states, in our DFT code, 11 runs (60 atoms): 654 to 4,317 s each on 8 vCPUs (AMD EPYC, Intel Xeon).", "DD-RSH-CAM band edges of the host in our DFT code (10 atoms): 46 s on 16 vCPUs (AMD EPYC).", "DD-RSH-CAM relaxation of the host's own cell in our DFT code (10 atoms): 126 s on 8 vCPUs (AMD EPYC).", "DD-RSH-CAM band edges of the host in our DFT code (10 atoms): 94 s on 8 vCPUs (AMD EPYC)."]}